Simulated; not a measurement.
{"subject": "Diffusion of Nb in place of Si, with one Si vacancy, along the (112)[1-10] symmetric tilt boundary of MoSi2 (C11b)", "series": ["Vacancies, alone or with a guest, diffusing along the (112)[1-10] symmetric tilt boundary of MoSi2 (C11b), in which the moving element changes", "Diffusion of Nb in place of Si, with one Si vacancy, along grain boundaries of MoSi2 (C11b), in which the boundary changes"], "method": "Plane-wave PAW r²SCAN, at a cutoff of 450 eV, with no spin–orbit coupling, zero-point energy, tunnelling or entropy. The periodic cell has 168 sites and one defect, 9.1 Å from its images. Its size is fixed, as are the atoms at its second boundary, 14.1 Å away. The perfect crystal's cell has 81 sites, and meshes that are about as dense. A learned potential proposed the defect's forms and the hops between them, some of several atoms at once, within about 4.5 Å of the boundary. An optimiser of ours then relaxed on r²SCAN's forces the forms that might be lowest, and the forms and saddles of the lowest routes, aiming at 0.03 eV/Å, on 5 k-points and with a Gaussian smearing of 0.25 eV. Those runs had no spin. It passed by those of the host's hops that the potential, corrected by the case's DFT results, put about 0.3 eV or more under their route's top. Hops in which atoms pass from site to site in a ring round the cell, or that take an antisite about half its width from the rest of the defect, were left out. Each relaxed hop was traced from end to end, in steps that move no atom by more than about 1 Å, so a short one may have no points but its ends and its top. No frequencies were calculated. Each energy is a single point on 24 k-points, with a search for lower electronic states, extrapolated from a smearing of 0.15 eV. There the program solves a few k-points and interpolates to the rest, and the search's trials take a coarser mesh. The other methods are such single points on r²SCAN's deciding structures, on 24 k-points, scaled to their own volume of MoSi2: PBEsol (300 eV, lengths × 0.9978) and RPBE (300 eV, lengths × 1.0101). Lengths, charges and moments are r²SCAN's. A route is a chain of hops that carries Nb on without end, at least partly along the named direction, and its migration barrier is its highest point over that defect's lowest form. A guest and its vacancy or extra atom travel together, within about half the cell's width, so routes on which they part are left out. Of the host's atoms only Si was sent from site to site, so forms and routes with antisites weren't sought, though any that turned up count. They could raise or lower the barrier. Each migration barrier counts from the lowest state in its own cell, so where the boundary binds the mover it can have a higher one than the crystal and still carry more.", "known_errors": "In random cases without a gap, a second search, twice as hard and on another potential, changed the easiest direction's value by 0.03 eV on average (2% of the mean value), and by over 0.1 eV in 4 of 32, and the other direction's by 0.02 eV on average (1% of the mean value), and by over 0.1 eV in 3 of 32. In tests, mostly of metals' grain boundaries, a new search in a cell of about twice the area changed the easiest direction's value by 0.15 eV on average (8% of the mean value), and by over 0.1 eV in 7 of 12, and the other direction's by 0.13 eV on average (6% of the mean value), and by over 0.1 eV in 3 of 11. One ordered boundary or interface at 0 K isn't a real one, which is more disordered and has many routes. In MoSi2 and WSi2 a defect's energy can converge slowly with the cell's size. So a weak binding's sign may differ at a lower coverage. For Si sites at this twin the two cells' errors mostly cancel, so the perfect crystal's usual cell is kept. ", "lab_check": "Too few measurements could be compared to pass or fail our migration barriers in conducting compounds. The mean error of r²SCAN was 1.56 eV for 3 loosely measured activation energies of guests in films of TiN (205% of their size, with all of ours too high). Such measurements disagree widely, and a film may have open gaps between its grains.", "clean_boundary": {"method": "r²SCAN", "crystal": "C11b", "disorientation_deg": 60.05, "energy_J_m2": 1.623, "excess_volume_A": 0.39, "work_of_separation_J_m2": 3.45, "roomiest_hole_radius_A": 2.3, "roomiest_hole_radius_in_the_bulk_A": 1.73, "repeat_in_coincidence_cells": 1, "found_by": "A search of 1,605 trials on interatomic potentials, ranked by the learned PET-MAD, varied the grains' slide, the boundary's number of atoms and its repeat, at the crystal's composition. r²SCAN relaxed the lowest candidates, and this is the lowest of those that ended soundly, or the simplest that ties with it."}, "in_the_perfect_crystal": [{"defect": "Nb in place of Si, with one Si vacancy", "searched": {"PET-MAD": {"starts": 42, "forms": 11, "paths": 23}, "r²SCAN": {"forms": 2, "paths": 2}}, "forms": [{"form": "A", "Nb": {"neighbours_A": {"Mo": [2.5, 2.56, 2.84, 2.84], "Si": [2.63, 2.63, 2.74, 2.74, 2.89, 3.03]}, "next_atom_beyond_those_A": 3.29, "Voronoi_volume_A3": 16.5, "from_the_nearest_Si_site_A": 0.7, "Bader_charge_e": 1.02}, "emptiest_Si_site_before_it_was_emptied": {"neighbours_A": {"Si": [2.58, 2.63, 2.63, 2.63, 2.63, 3.2, 3.2, 3.2, 3.2], "Mo": [2.6, 2.6, 2.6, 2.6, 2.62]}, "next_atom_beyond_those_A": 4.11, "Voronoi_volume_A3": 13.4}, "nearest_atom_to_that_site_now_A": 1.93, "Nb_to_that_A": 1.93, "over_the_lowest_form_eV": {"r²SCAN": 0.0}}, {"form": "B", "Nb": {"neighbours_A": {"Mo": [2.63, 2.65, 2.65, 2.7, 2.7], "Si": [2.65, 2.65, 2.66, 2.71, 2.71, 3.18, 3.18, 3.31]}, "next_atom_beyond_those_A": 4.05, "Voronoi_volume_A3": 14.4, "from_the_nearest_Si_site_A": 0.08, "Bader_charge_e": 0.92}, "emptiest_Si_site_before_it_was_emptied": {"neighbours_A": {"Si": [2.58, 2.63, 2.63, 2.63, 2.63, 3.2, 3.2, 3.2, 3.2], "Mo": [2.6, 2.6, 2.6, 2.6, 2.62]}, "next_atom_beyond_those_A": 4.11, "Voronoi_volume_A3": 13.4}, "nearest_atom_to_that_site_now_A": 2.48, "Nb_to_that_A": 3.14, "over_the_lowest_form_eV": {"r²SCAN": 1.13}}], "main_hops": [{"hop": 1, "between_forms": ["A", "A"], "atoms_that_move_A": [["Nb", 1.24]], "Nb_at_the_top": {"neighbours_A": {"Mo": [2.48, 2.48], "Si": [2.64, 2.64, 2.64, 2.64]}, "next_atom_beyond_those_A": 3.19, "Voronoi_volume_A3": 17.0, "Bader_charge_e": 1.03}, "top_over_its_two_ends_eV": {"r²SCAN": [0.35, 0.35]}, "top_over_the_lowest_form_eV": {"r²SCAN": 0.35}}, {"hop": 2, "between_forms": ["A", "B"], "atoms_that_move_A": [["Si", 2.46]], "Si_at_the_top": {"neighbours_A": {"Mo": [2.38, 2.49, 2.69], "Si": [2.39, 2.5, 2.95], "Nb": [2.7]}, "next_atom_beyond_those_A": 3.04, "Voronoi_volume_A3": 16.2, "Bader_charge_e": -0.08}, "top_over_its_two_ends_eV": {"r²SCAN": [1.38, 0.25]}, "top_over_the_lowest_form_eV": {"r²SCAN": 1.38}}], "lowest_route_in_any_direction": {"hops_in_a_repeat": 10, "repeat_A": 4.53, "highest_hop": 2, "migration_barrier_eV": {"r²SCAN": 1.38, "PBEsol": 1.38, "RPBE": 1.29}}}], "at_the_boundary": [{"defect": "Nb in place of Si, with one Si vacancy", "searched": {"PET-MAD": {"starts": 96, "forms": 91, "paths": 684}, "r²SCAN": {"forms": 42, "paths": 31, "further_tops_looked_at": 56}}, "forms": [{"form": "A", "Nb": {"height_A": 0.0, "neighbours_A": {"Si": [2.73, 2.73, 2.73, 2.73, 3.16, 3.38, 3.38], "Mo": [2.79, 2.79, 2.87, 2.87]}, "next_atom_beyond_those_A": 3.41, "Voronoi_volume_A3": 18.1, "from_the_nearest_Si_site_A": 1.21, "Bader_charge_e": 1.06}, "emptiest_Si_site_before_it_was_emptied": {"height_A": 1.13, "neighbours_A": {"Si": [2.26, 2.43, 2.61, 2.61, 2.98, 2.98], "Mo": [2.44, 2.56, 2.73, 2.73]}, "next_atom_beyond_those_A": 3.59, "Voronoi_volume_A3": 13.9}, "nearest_atom_to_that_site_now_A": 1.33, "Nb_to_that_A": 5.09, "host_atoms_well_off_their_sites": 2, "over_the_lowest_form_eV": {"r²SCAN": 0.0}}, {"form": "B", "Nb": {"height_A": 1.26, "neighbours_A": {"Mo": [2.53, 2.62, 2.84, 2.89, 3.21], "Si": [2.64, 2.72, 2.8, 2.85, 2.86, 2.88]}, "next_atom_beyond_those_A": 3.73, "Voronoi_volume_A3": 16.4, "from_the_nearest_Si_site_A": 0.61, "Bader_charge_e": 0.9}, "emptiest_Si_site_before_it_was_emptied": {"height_A": 1.13, "neighbours_A": {"Si": [2.26, 2.43, 2.61, 2.61, 2.98, 2.98], "Mo": [2.44, 2.56, 2.73, 2.73]}, "next_atom_beyond_those_A": 3.59, "Voronoi_volume_A3": 13.9}, "nearest_atom_to_that_site_now_A": 1.71, "Nb_to_that_A": 2.0, "over_the_lowest_form_eV": {"r²SCAN": 1.47}}, {"form": "C", "Nb": {"height_A": 0.11, "neighbours_A": {"Si": [2.61, 2.69, 2.73, 2.77, 3.31], "Mo": [2.68, 2.8, 2.96, 3.01]}, "next_atom_beyond_those_A": 3.56, "Voronoi_volume_A3": 19.3, "from_the_nearest_Si_site_A": 1.24, "Bader_charge_e": 1.02}, "emptiest_Si_site_before_it_was_emptied": {"height_A": 1.34, "neighbours_A": {"Si": [2.59, 2.61, 2.61, 2.69, 2.73], "Mo": [2.59, 2.64, 2.64, 2.66, 2.75]}, "next_atom_beyond_those_A": 3.39, "Voronoi_volume_A3": 14.5}, "nearest_atom_to_that_site_now_A": 2.44, "Nb_to_that_A": 2.59, "host_atoms_well_off_their_sites": 1, "over_the_lowest_form_eV": {"r²SCAN": 2.33}}, {"form": "D", "Nb": {"height_A": 1.29, "neighbours_A": {"Si": [2.44, 2.45, 2.7, 2.7, 2.84, 2.84], "Mo": [2.47, 2.56, 2.86, 2.87]}, "next_atom_beyond_those_A": 3.76, "Voronoi_volume_A3": 14.7, "from_the_nearest_Si_site_A": 0.18, "Bader_charge_e": 0.75}, "emptiest_Si_site_before_it_was_emptied": {"height_A": 1.13, "neighbours_A": {"Si": [2.26, 2.43, 2.61, 2.61, 2.98, 2.98], "Mo": [2.44, 2.56, 2.73, 2.73]}, "next_atom_beyond_those_A": 3.59, "Voronoi_volume_A3": 13.9}, "nearest_atom_to_that_site_now_A": 1.72, "Nb_to_that_A": 4.6, "over_the_lowest_form_eV": {"r²SCAN": 2.88}}, {"form": "E", "Nb": {"height_A": 1.32, "neighbours_A": {"Si": [2.43, 2.46, 2.73, 2.73, 2.82, 2.82], "Mo": [2.47, 2.63, 2.85, 2.85]}, "next_atom_beyond_those_A": 3.79, "Voronoi_volume_A3": 14.7, "from_the_nearest_Si_site_A": 0.22, "Bader_charge_e": 0.76}, "emptiest_Si_site_before_it_was_emptied": {"height_A": 1.13, "neighbours_A": {"Si": [2.26, 2.43, 2.61, 2.61, 2.98, 2.98], "Mo": [2.44, 2.56, 2.73, 2.73]}, "next_atom_beyond_those_A": 3.59, "Voronoi_volume_A3": 13.9}, "nearest_atom_to_that_site_now_A": 1.8, "Nb_to_that_A": 4.39, "over_the_lowest_form_eV": {"r²SCAN": 2.98}}, {"form": "F", "Nb": {"height_A": 0.39, "neighbours_A": {"Si": [2.5], "Mo": [2.57, 2.62, 2.62]}, "next_atom_beyond_those_A": 2.94, "Voronoi_volume_A3": 17.5, "from_the_nearest_Si_site_A": 0.81, "Bader_charge_e": 0.9}, "emptiest_Si_site_before_it_was_emptied": {"height_A": 1.13, "neighbours_A": {"Si": [2.26, 2.43, 2.61, 2.61, 2.98, 2.98], "Mo": [2.44, 2.56, 2.73, 2.73]}, "next_atom_beyond_those_A": 3.59, "Voronoi_volume_A3": 13.9}, "nearest_atom_to_that_site_now_A": 1.77, "Nb_to_that_A": 4.25, "host_atoms_well_off_their_sites": 1, "over_the_lowest_form_eV": {"r²SCAN": 3.21}}, {"form": "G", "Nb": {"height_A": 0.0, "neighbours_A": {"Mo": [2.43, 2.43, 2.54, 2.69], "Si": [2.71, 2.96, 2.97]}, "next_atom_beyond_those_A": 3.09, "Voronoi_volume_A3": 16.7, "from_the_nearest_Si_site_A": 1.95, "Bader_charge_e": 0.77}, "emptiest_Si_site_before_it_was_emptied": {"height_A": 1.13, "neighbours_A": {"Si": [2.26, 2.43, 2.61, 2.61, 2.98, 2.98], "Mo": [2.44, 2.56, 2.73, 2.73]}, "next_atom_beyond_those_A": 3.59, "Voronoi_volume_A3": 13.9}, "nearest_atom_to_that_site_now_A": 1.6, "Nb_to_that_A": 1.95, "host_atoms_well_off_their_sites": 2, "over_the_lowest_form_eV": {"r²SCAN": 3.86}}], "main_hops": [{"hop": 1, "between_forms": ["C", "one that isn't listed"], "atoms_that_move_A": [["Si", 2.33]], "Si_at_the_top": {"height_A": 2.09, "neighbours_A": {"Mo": [2.39, 2.4, 2.47, 2.47]}, "next_atom_beyond_those_A": 3.14, "Voronoi_volume_A3": 18.0, "Bader_charge_e": -0.09}, "top_over_the_lowest_form_eV": {"r²SCAN": 3.11}}, {"hop": 2, "between_forms": ["C", "B"], "atoms_that_move_A": [["Nb", 2.04], ["Si", 1.85]], "Nb_at_the_top": {"height_A": 0.78, "neighbours_A": {"Mo": [2.46, 2.73], "Si": [2.55, 2.65, 2.82, 2.92]}, "next_atom_beyond_those_A": 3.15, "Voronoi_volume_A3": 19.1, "Bader_charge_e": 0.96}, "top_over_its_two_ends_eV": {"r²SCAN": [0.79, 1.65]}, "top_over_the_lowest_form_eV": {"r²SCAN": 3.12}}, {"hop": 3, "between_forms": ["D", "G"], "atoms_that_move_A": [["Nb", 3.32], ["Si", 1.35], ["Si", 1.18]], "Nb_at_the_top": {"height_A": 0.0, "neighbours_A": {"Mo": [2.41, 2.41, 2.58, 2.67], "Si": [2.77, 2.91, 2.91, 2.97]}, "next_atom_beyond_those_A": 3.13, "Voronoi_volume_A3": 16.1, "Bader_charge_e": 0.71}, "top_over_its_two_ends_eV": {"r²SCAN": [1.03, 0.05]}, "top_over_the_lowest_form_eV": {"r²SCAN": 3.91}}, {"hop": 4, "between_forms": ["E", "F"], "atoms_that_move_A": [["Si", 2.4], ["Nb", 0.95]], "Nb_at_the_top": {"height_A": 1.31, "neighbours_A": {"Si": [2.37, 2.46, 2.59, 2.66, 2.99], "Mo": [2.44, 2.61, 2.81]}, "next_atom_beyond_those_A": 3.08, "Voronoi_volume_A3": 15.0, "Bader_charge_e": 0.63}, "top_over_its_two_ends_eV": {"r²SCAN": [1.46, 1.23]}, "top_over_the_lowest_form_eV": {"r²SCAN": 4.44}}], "lowest_route_along_[1-10]": {"hops_in_a_repeat": 8, "repeat_A": {"[1-10]": 4.53, "[11-1]": 0.0}, "highest_hop": 2, "migration_barrier_eV": {"r²SCAN": 3.12, "PBEsol": 3.2, "RPBE": 2.9}}, "lowest_route_along_[11-1]": {"hops_in_a_repeat": 11, "repeat_A": {"[1-10]": 0.0, "[11-1]": 4.52}, "highest_hop": 4, "migration_barrier_eV": {"r²SCAN": 4.44, "PBEsol": 4.44, "RPBE": 4.16}}}], "result": {"in the perfect crystal": {"migration_barrier_eV": {"r²SCAN": 1.38, "PBEsol": 1.38, "RPBE": 1.29}}, "along [1-10]": {"migration_barrier_eV": {"r²SCAN": 3.12, "PBEsol": 3.2, "RPBE": 2.9}}, "along [11-1]": {"migration_barrier_eV": {"r²SCAN": 4.44, "PBEsol": 4.44, "RPBE": 4.16}}, "segregation_energy_eV_negative_if_bound": {"r²SCAN": -3.04, "PBEsol": -3.2, "RPBE": -2.85}, "easiest_top_over_the_lowest_state_in_the_perfect_crystal_eV": {"r²SCAN": 0.08, "PBEsol": 0.0, "RPBE": 0.05}, "easiest_direction_less_the_perfect_crystal_eV": {"r²SCAN": 1.74, "PBEsol": 1.82, "RPBE": 1.61}, "agreement": "The methods agree on the sign. In r²SCAN, PBEsol and RPBE the migration barrier is higher along the boundary. They span 0.21 eV, or 12% of the largest.", "with_the_segregation_energy_counted": {"about": "That difference plus the segregation energy is the change in the activation energy of the flux that this defect carries, while it's dilute and in equilibrium with the perfect crystal. A strongly bound one soon fills its sites, and then gains less. Another defect may carry more.", "easiest_direction_less_the_perfect_crystal_eV": {"r²SCAN": -1.3, "PBEsol": -1.38, "RPBE": -1.24}, "agreement": "The methods agree on the sign. In r²SCAN, PBEsol and RPBE that flux has a lower activation energy along the boundary. They span 0.14 eV, or 10% of the largest."}, "log10_rates": {"about": "The common logarithm of (kT/h) exp(−E/kT), per second, with that migration barrier as E. The prefactor is assumed, and entropies and correlation are left out, so it may be off by a few powers of ten. It's for a defect that is already there.", "at_100_C": {"easiest direction": {"r²SCAN": -29.2, "PBEsol": -30.3, "RPBE": -26.3, "spread": 4.0}, "perfect crystal": {"r²SCAN": -5.7, "PBEsol": -5.7, "RPBE": -4.5, "spread": 1.2}}, "at_400_C": {"easiest direction": {"r²SCAN": -10.2, "PBEsol": -10.8, "RPBE": -8.6, "spread": 2.2}, "perfect crystal": {"r²SCAN": 2.8, "PBEsol": 2.8, "RPBE": 3.5, "spread": 0.7}}}}, "structures": {"of": "Nb in place of Si, with one Si vacancy, at the boundary, relaxed in r²SCAN", "cell_A": [[9.056, 0.0, 0.0], [4.528, 9.0347, 0.0], [0.0, 0.0, 28.2001]], "boundary_at_z_A": 14.1, "symbols": "Mo Mo Mo Mo Si Si Si Si Si Si Si Si Si Si Si Si Si Si Si Si Mo Mo Mo Mo Mo Mo Mo Mo Mo Mo Mo Mo Mo Mo Mo Mo Mo Mo Mo Mo Mo Mo Mo Mo Mo Mo Mo Mo Mo Mo Mo Mo Mo Mo Mo Mo Mo Mo Mo Mo Mo Mo Mo Mo Mo Mo Mo Mo Mo Mo Mo Mo Si Si Si Si Si Si Si Si Si Si Si Si Si Si Si Si Si Si Si Si Si Si Si Si Si Si Si Si Si Si Si Si Si Si Si Si Si Si Si Si Si Si Si Si Si Si Si Si Si Si Si Si Si Si Si Si Si Si Si Si Si Si Si Si Si Si Si Si Si Si Si Si Si Si Si Si Si Si Si Si Si Si Si Si Si Si Si Si Si Si Si Si Si Si Nb", "lowest_form_A": [[1.13, 0.52, 0.0], [5.66, 0.52, 0.0], [5.66, 5.03, 0.0], [10.19, 5.03, 0.0], [3.4, 4.01, 1.13], [1.13, 2.73, 1.34], [1.13, 2.73, 26.86], [3.4, 4.01, 27.07], [7.92, 4.01, 1.13], [5.66, 2.73, 1.34], [5.66, 2.73, 26.86], [7.92, 4.01, 27.07], [7.92, 8.53, 1.13], [5.66, 7.25, 1.34], [5.66, 7.25, 26.86], [7.92, 8.53, 27.07], [12.45, 8.53, 1.13], [10.19, 7.25, 1.34], [10.19, 7.25, 26.86], [12.45, 8.53, 27.07], [3.4, 1.69, 2.21], [1.13, 2.82, 4.1], [3.4, 3.95, 6.1], [1.13, 0.56, 8.02], [3.39, 1.69, 10.03], [1.13, 2.78, 11.89], [3.33, 3.92, 14.1], [1.13, 2.78, 16.31], [3.39, 1.69, 18.17], [1.13, 0.56, 20.18], [3.4, 3.95, 22.1], [1.13, 2.82, 24.1], [3.4, 1.69, 25.99], [7.92, 1.69, 2.21], [5.66, 2.82, 4.1], [7.92, 3.95, 6.1], [5.66, 0.56, 8.05], [7.92, 1.69, 10.03], [5.66, 2.88, 11.88], [7.98, 3.92, 14.1], [5.66, 2.88, 16.32], [7.92, 1.69, 18.17], [5.66, 0.56, 20.15], [7.92, 3.95, 22.1], [5.66, 2.82, 24.1], [7.92, 1.69, 25.99], [7.92, 6.21, 2.21], [5.66, 7.34, 4.1], [7.92, 8.47, 6.1], [5.66, 5.08, 8.04], [7.93, 6.21, 10.02], [5.66, 7.32, 11.9], [7.76, 8.39, 14.1], [5.66, 7.32, 16.3], [7.93, 6.21, 18.18], [5.66, 5.08, 20.16], [7.92, 8.47, 22.1], [5.66, 7.34, 24.1], [7.92, 6.21, 25.99], [12.45, 6.21, 2.21], [10.19, 7.34, 4.1], [12.45, 8.47, 6.1], [10.19, 5.07, 8.02], [12.45, 6.21, 10.02], [10.19, 7.3, 11.95], [12.62, 8.39, 14.1], [10.19, 7.3, 16.25], [12.45, 6.21, 18.18], [10.19, 5.07, 20.18], [12.45, 8.47, 22.1], [10.19, 7.34, 24.1], [12.45, 6.21, 25.99], [1.13, 0.56, 2.76], [3.4, 3.96, 3.56], [3.4, 1.7, 4.76], [1.13, 0.55, 5.43], [1.13, 2.83, 6.72], [3.4, 1.68, 7.42], [3.4, 3.96, 8.73], [1.13, 2.81, 9.37], [1.13, 0.52, 10.55], [3.4, 3.95, 11.38], [1.13, 0.48, 12.96], [1.13, 0.48, 15.24], [3.38, 1.69, 15.46], [3.4, 3.95, 16.82], [1.13, 0.52, 17.65], [1.13, 2.81, 18.83], [3.4, 3.96, 19.48], [3.4, 1.68, 20.78], [1.13, 2.83, 21.48], [1.13, 0.55, 22.77], [3.4, 1.7, 23.44], [3.4, 3.96, 24.64], [1.13, 0.56, 25.44], [5.66, 0.56, 2.76], [7.92, 3.96, 3.56], [7.92, 1.7, 4.76], [5.66, 0.55, 5.44], [5.66, 2.82, 6.72], [7.92, 1.68, 7.42], [7.92, 3.96, 8.73], [5.66, 2.8, 9.34], [5.66, 0.6, 10.77], [7.91, 3.95, 11.38], [7.94, 1.69, 12.74], [3.38, 1.69, 12.74], [5.66, 2.31, 14.1], [7.94, 1.69, 15.46], [7.91, 3.95, 16.82], [5.66, 0.6, 17.43], [5.66, 2.8, 18.86], [7.92, 3.96, 19.48], [7.92, 1.68, 20.78], [5.66, 2.82, 21.48], [5.66, 0.55, 22.76], [7.92, 1.7, 23.44], [7.92, 3.96, 24.64], [5.66, 0.56, 25.44], [5.66, 5.08, 2.76], [7.92, 8.47, 3.57], [7.92, 6.22, 4.76], [5.66, 5.07, 5.44], [5.66, 7.34, 6.72], [7.92, 6.2, 7.42], [7.93, 8.48, 8.73], [5.66, 7.3, 9.36], [5.66, 5.1, 10.74], [7.95, 8.46, 11.41], [7.88, 6.2, 12.69], [3.44, 6.2, 15.51], [7.88, 6.2, 15.51], [7.95, 8.46, 16.79], [5.66, 5.1, 17.46], [5.66, 7.3, 18.84], [7.93, 8.48, 19.47], [7.92, 6.2, 20.78], [5.66, 7.34, 21.48], [5.66, 5.07, 22.76], [7.92, 6.22, 23.44], [7.92, 8.47, 24.63], [5.66, 5.08, 25.44], [10.19, 5.08, 2.76], [12.45, 8.47, 3.57], [12.45, 6.22, 4.76], [10.19, 5.07, 5.43], [10.19, 7.35, 6.73], [12.45, 6.2, 7.42], [12.44, 8.48, 8.73], [10.19, 7.35, 9.41], [10.19, 5.08, 10.57], [12.42, 8.46, 11.41], [12.5, 6.2, 12.69], [10.19, 4.97, 12.97], [10.19, 4.97, 15.23], [10.19, 8.83, 14.1], [12.42, 8.46, 16.79], [10.19, 5.08, 17.63], [10.19, 7.35, 18.79], [12.44, 8.48, 19.47], [12.45, 6.2, 20.78], [10.19, 7.35, 21.47], [10.19, 5.07, 22.77], [12.45, 6.22, 23.44], [12.45, 8.47, 24.63], [10.19, 5.08, 25.44], [5.66, 5.47, 14.1]], "top_of_the_easiest_route_A": [[1.13, 0.52, 0.0], [5.66, 0.52, 0.0], [5.66, 5.03, 0.0], [10.19, 5.03, 0.0], [3.4, 4.01, 1.13], [1.13, 2.73, 1.34], [1.13, 2.73, 26.86], [3.4, 4.01, 27.07], [7.92, 4.01, 1.13], [5.66, 2.73, 1.34], [5.66, 2.73, 26.86], [7.92, 4.01, 27.07], [7.92, 8.53, 1.13], [5.66, 7.25, 1.34], [5.66, 7.25, 26.86], [7.92, 8.53, 27.07], [12.45, 8.53, 1.13], [10.19, 7.25, 1.34], [10.19, 7.25, 26.86], [12.45, 8.53, 27.07], [3.39, 1.7, 2.2], [1.12, 2.83, 4.09], [3.38, 3.97, 6.08], [1.1, 0.58, 8.03], [3.35, 1.73, 9.98], [0.99, 2.95, 11.8], [3.36, 3.99, 14.12], [1.17, 2.8, 16.26], [3.43, 1.64, 18.19], [1.16, 0.52, 20.17], [3.42, 3.92, 22.11], [1.15, 2.8, 24.11], [3.4, 1.69, 26.0], [7.92, 1.7, 2.2], [5.65, 2.83, 4.09], [7.9, 3.97, 6.08], [5.63, 0.59, 8.01], [7.89, 1.71, 9.98], [5.69, 2.85, 11.87], [7.94, 3.96, 14.08], [5.7, 2.75, 16.32], [7.96, 1.64, 18.2], [5.68, 0.52, 20.2], [7.94, 3.92, 22.11], [5.67, 2.8, 24.11], [7.93, 1.69, 26.0], [7.92, 6.22, 2.2], [5.65, 7.35, 4.09], [7.9, 8.49, 6.09], [5.63, 5.11, 8.01], [7.89, 6.26, 10.01], [5.63, 7.35, 11.92], [8.14, 8.33, 14.21], [5.69, 7.2, 16.37], [7.96, 6.16, 18.21], [5.69, 5.04, 20.2], [7.94, 8.44, 22.12], [5.67, 7.32, 24.11], [7.93, 6.2, 26.0], [12.44, 6.22, 2.2], [10.17, 7.35, 4.09], [12.43, 8.49, 6.09], [10.16, 5.11, 8.0], [12.43, 6.24, 10.01], [10.17, 7.36, 11.91], [12.36, 8.45, 14.08], [10.24, 7.27, 16.33], [12.48, 6.16, 18.21], [10.21, 5.04, 20.19], [12.47, 8.44, 22.11], [10.2, 7.32, 24.11], [12.46, 6.2, 26.0], [1.12, 0.57, 2.75], [3.38, 3.97, 3.56], [3.38, 1.72, 4.75], [1.11, 0.57, 5.43], [1.11, 2.85, 6.7], [3.37, 1.71, 7.42], [3.37, 3.99, 8.72], [1.1, 2.83, 9.3], [1.08, 0.61, 10.71], [3.38, 3.88, 11.43], [1.16, -1.01, 14.2], [1.17, 0.53, 17.48], [3.44, 1.69, 15.46], [3.44, 3.89, 16.84], [1.16, 2.75, 18.82], [3.42, 3.92, 19.5], [3.42, 1.65, 20.8], [1.15, 2.8, 21.48], [1.15, 0.53, 22.77], [3.41, 1.68, 23.45], [3.41, 3.94, 24.64], [1.14, 0.55, 25.45], [5.65, 0.57, 2.75], [7.91, 3.97, 3.56], [7.91, 1.72, 4.75], [5.64, 0.57, 5.42], [5.64, 2.86, 6.71], [7.9, 1.71, 7.4], [7.9, 4.0, 8.69], [5.62, 2.85, 9.36], [5.61, 0.6, 10.57], [7.82, 4.0, 11.33], [7.93, 1.73, 12.73], [5.52, 0.57, 12.96], [5.74, 0.45, 15.24], [8.06, 1.69, 15.4], [7.97, 3.88, 16.83], [5.7, 0.5, 17.66], [5.69, 2.76, 18.84], [7.96, 3.92, 19.5], [7.95, 1.65, 20.79], [5.68, 2.8, 21.5], [5.68, 0.53, 22.79], [7.94, 1.68, 23.45], [7.94, 3.94, 24.64], [5.67, 0.55, 25.45], [5.65, 5.08, 2.75], [7.91, 8.49, 3.56], [7.91, 6.23, 4.75], [5.64, 5.09, 5.42], [5.64, 7.37, 6.71], [7.9, 6.23, 7.4], [7.89, 8.52, 8.72], [5.63, 7.37, 9.35], [5.61, 5.11, 10.57], [7.9, 8.58, 11.45], [7.95, 6.26, 12.74], [5.63, 5.01, 12.97], [5.67, 4.93, 15.24], [8.0, 6.18, 15.51], [7.95, 8.42, 16.85], [5.69, 5.02, 17.64], [5.69, 7.29, 18.9], [7.95, 8.44, 19.5], [7.95, 6.17, 20.8], [5.68, 7.32, 21.5], [5.68, 5.04, 22.79], [7.94, 6.2, 23.46], [7.94, 8.46, 24.64], [5.67, 5.07, 25.45], [10.18, 5.08, 2.75], [12.44, 8.48, 3.56], [12.44, 6.23, 4.75], [10.17, 5.09, 5.41], [10.16, 7.37, 6.71], [12.43, 6.23, 7.4], [12.43, 8.51, 8.71], [10.16, 7.37, 9.37], [10.17, 5.13, 10.53], [12.42, 8.51, 11.38], [12.4, 6.26, 12.73], [10.18, 5.04, 12.96], [10.22, 4.97, 15.22], [12.44, 6.22, 15.46], [12.5, 8.44, 16.83], [10.22, 5.0, 17.64], [10.22, 7.28, 18.85], [12.48, 8.44, 19.49], [12.48, 6.17, 20.8], [10.21, 7.32, 21.49], [10.21, 5.04, 22.78], [12.47, 6.2, 23.46], [12.47, 8.46, 24.64], [10.2, 5.07, 25.45], [1.93, 1.26, 13.32]]}, "run_times": ["search for forms and paths on the learned potential PET-MAD, 2 runs (167 atoms): 77 to 3,081 s each on 16 vCPUs (AMD EPYC 9755, Intel Xeon).", "r²SCAN relaxations of forms, paths and saddles in the DFT code, 38 runs (167 atoms): 15 to 161 s each on one H100.", "force constants on the learned potential PET-MAD, from which DFT's optimiser starts, 32 runs (167 atoms): 43 to 265 s each on 8 vCPUs (AMD EPYC, AMD EPYC 9755, Intel Xeon).", "search for forms and paths on the learned potential PET-MAD, 27 runs (80 to 167 atoms): 2 to 2,970 s each on 8 vCPUs (AMD EPYC, AMD EPYC 9755, Intel Xeon).", "r²SCAN relaxations of forms, paths and saddles in the DFT code, 4 runs (80 to 167 atoms): 274 to 6,292 s each on 8 vCPUs (AMD EPYC 9755).", "r²SCAN single point, with a search for lower electronic states, in the DFT code, 11 runs (167 atoms): 41 to 62 s each on one H100.", "PBEsol stresses of the perfect crystal, for its lattice, in the DFT code (3 atoms): 20 s on 16 vCPUs (AMD EPYC).", "PBEsol single point, with a search for lower electronic states, in the DFT code, 4 runs (167 atoms): 19 to 27 s each on one H100.", "RPBE stresses of the perfect crystal, for its lattice, in the DFT code (3 atoms): 19 s on 16 vCPUs (AMD EPYC).", "RPBE single point, with a search for lower electronic states, in the DFT code, 4 runs (167 atoms): 20 to 25 s each on one H100.", "r²SCAN single point, with a search for lower electronic states, in the DFT code (168 atoms): 41 s on one H200.", "PBEsol single point, with a search for lower electronic states, in the DFT code (168 atoms): 19 s on one H200.", "RPBE single point, with a search for lower electronic states, in the DFT code (168 atoms): 21 s on one H200.", "r²SCAN single point, with a search for lower electronic states, in the DFT code, 5 runs (80 to 81 atoms): 231 to 507 s each on 8 vCPUs (AMD EPYC, AMD EPYC 9755).", "PBEsol single point, with a search for lower electronic states, in the DFT code, 3 runs (80 to 81 atoms): 78 to 141 s each on 8 vCPUs (AMD EPYC, AMD EPYC 9755).", "RPBE single point, with a search for lower electronic states, in the DFT code, 3 runs (80 to 81 atoms): 99 to 137 s each on 8 vCPUs (AMD EPYC, AMD EPYC 9755)."]}